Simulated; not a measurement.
{"material": "amorphous Mg₀.₈B₀.₂O₀.₈N₀.₂ on Ge", "family": "amorphous insulators on silicon, germanium and other cubic channels", "design": {"channel": "Ge", "host": "Mg", "guest": "B", "share": 0.2, "nitrogen": 0.2}, "what": "one periodic stack of amorphous Mg₀.₈B₀.₂O₀.₈N₀.₂ and Ge(001), with two interfaces", "formula": "Mg68B17Ge88N21O78", "method": "A stack is periodic, with two abrupt interfaces on Ge(001), and has no native oxide, interlayer, hydrogen or fixed charge. The insulator has just enough extra anions to take the electrons of the faces' cut bonds. The insulator was melted and quenched between the faces by the learned potential PET-MAD, with every mass set to 25 u, under restraints that keep the channel whole, its back bonds free of anions, the anions apart and the film unpolarised. Then r²SCAN relaxed it for up to about eight steps at one k-point, with the channel's inner planes held, and lined up the two sides by the potentials at their atoms. The insulator's edges are medians over 6 cells of the glass alone, which PET-MAD quenched and r²SCAN relaxed. They are from PBE0 with 1/ε∞ of exact exchange, in one snapshot of PET-MAD's zero-point and 300 K vibrations. The channel's edges are HSE06's at r²SCAN's lattice, with the valence edge raised as spin–orbit coupling raises r²SCAN's. The code is our DFT code, but for the channel's lattice and spin–orbit shift and the glass's ε∞, which are VASP's.", "check_against_measurements": {"summary": "This method failed its check, against internal photoemission from one group on 12 channels and photoemission from seven groups on silicon. Between channels, a change in the insulator's conduction edge over the channel's valence edge was 0.68 eV off (root mean square), where 0.5 was allowed and predicting no change gives 0.70. A change of insulator was 0.69 eV off for electrons, against 0.64, and 0.87 for holes, against 0.92. Without silica, both were about twice as far off as predicting no change. Against internal photoemission, the conduction edges of insulators other than silica lay 0.5 eV too low on silicon, on average, and 0.5 eV too high on germanium. Barriers for holes were 0.7 eV too high on average, and Al₂O₃'s and HfO₂'s on silicon 0.9 to 2.3 eV too high. Nine of the alloy channels weren't compared, SiGe among them. The channel's gap, which the barrier for electrons subtracts, is unchecked, as are the density, the permittivity and the bonds.", "properties": {}}, "caveats": ["The potential feels no long-range field, and it sets where the ions near the interface end up, and so the interface's dipole. Melting eight pairs again in r²SCAN moved their mean barriers by up to 0.7 eV, and the standard errors leave that out.", "A stack has a gap if r²SCAN gives it over 0.3 eV at its one k-point. The others are averaged in, and the mean is unsound if they are the majority.", "By our own rule, a cell is partly crystallised if its cations' strongest Bragg peak is over half a perfect crystal's. Glassy ones have 0.15 to 0.4 of it, and some lie between.", "The hybrid's gaps of these glasses can miss those of real films by about 2 eV either way. Silica's is 9.9 eV against a measured 8.9 (Afanas'ev and Stesmans, 2000)."], "this_stack": {"electron_barrier_ev": 1.981, "hole_barrier_ev": 2.451, "r2scan_gap_at_one_k_point_ev": 0.395}, "mean_of_all_stacks": {"electron_barrier_ev": null, "hole_barrier_ev": null, "percent_with_a_gap": 40.0}, "partly_crystallised": false, "strongest_bragg_peak_of_the_cations": 0.206, "mean_atom_of_the_channel_faces": {"bonds_to_insulator_anions": 1.938, "bonds_to_insulator_cations": 0.375, "bonds_along_the_face": 0.125, "share_with_under_four_bonds": 0.0}, "largest_force_left_ev_angstrom": 0.512, "quench_ps": 13.8, "structure_from_learned_potential": {"lattice_angstrom": [[11.361, 0.0, 0.0], [0.0, 11.361, 0.0], [0.0, 0.0, 33.692]], "sites_fractional": [["Ge", 0.9999, 0.9864, 0.4271], ["Ge", 0.2805, 0.278, 0.4252], ["Ge", 0.987, 0.4607, 0.4223], ["Ge", 0.3015, 0.8172, 0.4263], ["Ge", 0.4836, 0.9498, 0.4357], ["Ge", 0.7842, 0.249, 0.4223], ["Ge", 0.4879, 0.4925, 0.4161], ["Ge", 0.7841, 0.7904, 0.4151], ["Ge", 0.1319, 0.3681, 0.378], ["Ge", 0.3924, 0.1187, 0.3851], ["Ge", 0.1382, 0.8838, 0.3816], ["Ge", 0.371, 0.6417, 0.3824], ["Ge", 0.6356, 0.3699, 0.3808], ["Ge", 0.8901, 0.1151, 0.3777], ["Ge", 0.6226, 0.8855, 0.3774], ["Ge", 0.8852, 0.6228, 0.3822], ["Ge", 0.0028, 0.2497, 0.3364], ["Ge", 0.2568, 0.0105, 0.3385], ["Ge", 0.0096, 0.7512, 0.3396], ["Ge", 0.2512, 0.5064, 0.3388], ["Ge", 0.5036, 0.2501, 0.3388], ["Ge", 0.7523, 0.0049, 0.3364], ["Ge", 0.5013, 0.7526, 0.3374], ["Ge", 0.7538, 0.5032, 0.3389], ["Ge", 0.125, 0.125, 0.295], ["Ge", 0.375, 0.375, 0.295], ["Ge", 0.125, 0.625, 0.295], ["Ge", 0.375, 0.875, 0.295], ["Ge", 0.625, 0.125, 0.295], ["Ge", 0.875, 0.375, 0.295], ["Ge", 0.625, 0.625, 0.295], ["Ge", 0.875, 0.875, 0.295], ["Ge", 0.0, 0.0, 0.2529], ["Ge", 0.25, 0.25, 0.2529], ["Ge", 0.0, 0.5, 0.2529], ["Ge", 0.25, 0.75, 0.2529], ["Ge", 0.5, 0.0, 0.2529], ["Ge", 0.75, 0.25, 0.2529], ["Ge", 0.5, 0.5, 0.2529], ["Ge", 0.75, 0.75, 0.2529], ["Ge", 0.125, 0.375, 0.2107], ["Ge", 0.375, 0.125, 0.2107], ["Ge", 0.125, 0.875, 0.2107], ["Ge", 0.375, 0.625, 0.2107], ["Ge", 0.625, 0.375, 0.2107], ["Ge", 0.875, 0.125, 0.2107], ["Ge", 0.625, 0.875, 0.2107], ["Ge", 0.875, 0.625, 0.2107], ["Ge", 0.0, 0.25, 0.1686], ["Ge", 0.25, 0.0, 0.1686], ["Ge", 0.0, 0.75, 0.1686], ["Ge", 0.25, 0.5, 0.1686], ["Ge", 0.5, 0.25, 0.1686], ["Ge", 0.75, 0.0, 0.1686], ["Ge", 0.5, 0.75, 0.1686], ["Ge", 0.75, 0.5, 0.1686], ["Ge", 0.125, 0.125, 0.1264], ["Ge", 0.375, 0.375, 0.1264], ["Ge", 0.125, 0.625, 0.1264], ["Ge", 0.375, 0.875, 0.1264], ["Ge", 0.625, 0.125, 0.1264], ["Ge", 0.875, 0.375, 0.1264], ["Ge", 0.625, 0.625, 0.1264], ["Ge", 0.875, 0.875, 0.1264], ["Ge", 0.9967, 0.0016, 0.0824], ["Ge", 0.2475, 0.2551, 0.0843], ["Ge", 0.0007, 0.4956, 0.0835], ["Ge", 0.2526, 0.7526, 0.0835], ["Ge", 0.496, 0.0023, 0.0858], ["Ge", 0.7499, 0.2559, 0.0793], ["Ge", 0.5062, 0.4913, 0.0826], ["Ge", 0.7611, 0.7417, 0.0854], ["Ge", 0.1249, 0.3756, 0.0393], ["Ge", 0.376, 0.1347, 0.0442], ["Ge", 0.1204, 0.8728, 0.0409], ["Ge", 0.389, 0.6285, 0.0446], ["Ge", 0.6226, 0.376, 0.0315], ["Ge", 0.8845, 0.1353, 0.0365], ["Ge", 0.6338, 0.8757, 0.0511], ["Ge", 0.8738, 0.6096, 0.04], ["Ge", 0.0217, 0.246, 0.9895], ["Ge", 0.2274, 0.0295, 0.0058], ["Ge", 0.0246, 0.7155, 0.0008], ["Ge", 0.2519, 0.5181, 0.0038], ["Ge", 0.5051, 0.2213, 0.9911], ["Ge", 0.7318, 0.0118, 0.0063], ["Ge", 0.5392, 0.7381, 0.0066], ["Ge", 0.7261, 0.5332, 0.9884], ["B", 0.0063, 0.8121, 0.6629], ["Mg", 0.1316, 0.6157, 0.6377], ["O", 0.0225, 0.025, 0.7375], ["Mg", 0.3677, 0.4336, 0.6194], ["O", 0.8115, 0.4874, 0.86], ["O", 0.2111, 0.0892, 0.5384], ["O", 0.1444, 0.1462, 0.9782], ["Mg", 0.9815, 0.3402, 0.6561], ["Mg", 0.299, 0.2589, 0.5375], ["Mg", 0.2756, 0.7228, 0.8497], ["B", 0.0044, 0.7836, 0.8238], ["Mg", 0.235, 0.7826, 0.5265], ["O", 0.5998, 0.0902, 0.9902], ["O", 0.3777, 0.515, 0.7353], ["O", 0.1077, 0.4479, 0.6435], ["Mg", 0.5354, 0.5785, 0.7405], ["O", 0.8622, 0.5647, 0.6183], ["Mg", 0.547, 0.6794, 0.8278], ["Mg", 0.1817, 0.9344, 0.7366], ["O", 0.9538, 0.2678, 0.859], ["Mg", 0.1316, 0.1557, 0.7102], ["O", 0.2516, 0.0298, 0.6939], ["O", 0.2724, 0.0128, 0.7814], ["Mg", 0.2493, 0.2172, 0.6383], ["O", 0.3045, 0.586, 0.6485], ["N", 0.3724, 0.4012, 0.4403], ["Mg", 0.7917, 0.7043, 0.7789], ["Mg", 0.4325, 0.1081, 0.7737], ["Mg", 0.4013, 0.4597, 0.8161], ["N", 0.0886, 0.7391, 0.8471], ["O", 0.9543, 0.7523, 0.9566], ["O", 0.1114, 0.5024, 0.891], ["O", 0.0812, 0.1861, 0.6573], ["N", 0.6632, 0.3926, 0.7062], ["B", 0.9458, 0.9675, 0.7097], ["B", 0.9039, 0.271, 0.5646], ["O", 0.3192, 0.7084, 0.9062], ["Mg", 0.3551, 0.3386, 0.7368], ["Mg", 0.0069, 0.5324, 0.7389], ["B", 0.7453, 0.0414, 0.5685], ["Mg", 0.1584, 0.3361, 0.7844], ["Mg", 0.2557, 0.6147, 0.7606], ["O", 0.2436, 0.2721, 0.9], ["Mg", 0.2826, 0.7136, 0.6891], ["Mg", 0.1646, 0.9651, 0.6476], ["Mg", 0.0879, 0.3377, 0.8986], ["O", 0.6512, 0.5771, 0.5852], ["Mg", 0.7667, 0.8067, 0.6884], ["Mg", 0.8715, 0.4415, 0.8081], ["Mg", 0.3153, 0.2555, 0.8478], ["Mg", 0.9796, 0.5768, 0.5066], ["O", 0.2093, 0.2754, 0.4758], ["O", 0.5483, 0.5372, 0.4617], ["O", 0.8361, 0.9375, 0.725], ["Mg", 0.2833, 0.1389, 0.9317], ["Mg", 0.9854, 0.7786, 0.8992], ["O", 0.2593, 0.3159, 0.5905], ["N", 0.9883, 0.9395, 0.6705], ["O", 0.9718, 0.2852, 0.5974], ["O", 0.8321, 0.2679, 0.6753], ["Mg", 0.7895, 0.4792, 0.5735], ["O", 0.6188, 0.7374, 0.5164], ["Mg", 0.6766, 0.5742, 0.4976], ["O", 0.7324, 0.1763, 0.4673], ["N", 0.4401, 0.5839, 0.5717], ["B", 0.7497, 0.33, 0.6902], ["Mg", 0.5423, 0.0741, 0.5072], ["N", 0.8729, 0.8982, 0.4409], ["B", 0.9011, 0.5977, 0.655], ["Mg", 0.035, 0.2422, 0.4754], ["B", 0.6408, 0.7996, 0.4826], ["O", 0.4978, 0.8927, 0.9015], ["Mg", 0.6443, 0.4282, 0.8473], ["O", 0.0752, 0.5123, 0.463], ["N", 0.0553, 0.0629, 0.4699], ["O", 0.5211, 0.0966, 0.6576], ["O", 0.0691, 0.0247, 0.5853], ["O", 0.0594, 0.9325, 0.9091], ["Mg", 0.8352, 0.3682, 0.9066], ["Mg", 0.4689, 0.7381, 0.5379], ["O", 0.7862, 0.4981, 0.942], ["N", 0.6221, 0.0565, 0.5651], ["Mg", 0.1069, 0.5544, 0.8374], ["O", 0.7315, 0.9387, 0.9599], ["Mg", 0.5586, 0.9643, 0.9488], ["Mg", 0.7494, 0.6057, 0.8937], ["Mg", 0.341, 0.8611, 0.9303], ["O", 0.147, 0.6264, 0.9814], ["Mg", 0.4247, 0.9849, 0.6889], ["Mg", 0.7895, 0.2049, 0.8406], ["N", 0.8982, 0.3432, 0.4469], ["O", 0.703, 0.2781, 0.8844], ["O", 0.327, 0.3177, 0.7949], ["Mg", 0.2357, 0.0339, 0.4819], ["O", 0.3674, 0.8526, 0.562], ["Mg", 0.766, 0.8646, 0.8454], ["O", 0.1288, 0.7868, 0.6565], ["N", 0.648, 0.6685, 0.9729], ["O", 0.5334, 0.4045, 0.5989], ["O", 0.709, 0.7273, 0.4575], ["O", 0.4662, 0.818, 0.9695], ["N", 0.6714, 0.7003, 0.7277], ["O", 0.3256, 0.6337, 0.5132], ["Mg", 0.7857, 0.7846, 0.9498], ["O", 0.8548, 0.5552, 0.7648], ["O", 0.3567, 0.3281, 0.6699], ["Mg", 0.2403, 0.4771, 0.4793], ["O", 0.9087, 0.5136, 0.6852], ["O", 0.2977, 0.9914, 0.9614], ["O", 0.4111, 0.7996, 0.8244], ["Mg", 0.7639, 0.5471, 0.7166], ["O", 0.5829, 0.6091, 0.8787], ["O", 0.4495, 0.1848, 0.5398], ["B", 0.1823, 0.0578, 0.5765], ["O", 0.8274, 0.5131, 0.5169], ["O", 0.1399, 0.2198, 0.829], ["Mg", 0.593, 0.2699, 0.5623], ["O", 0.4898, 0.9578, 0.7454], ["O", 0.3483, 0.4333, 0.5251], ["N", 0.7308, 0.0371, 0.8213], ["Mg", 0.7877, 0.3363, 0.5025], ["O", 0.1503, 0.589, 0.7157], ["N", 0.6027, 0.9201, 0.4746], ["Mg", 0.3477, 0.7141, 0.6078], ["O", 0.2734, 0.5777, 0.8176], ["Mg", 0.8882, 0.9952, 0.7829], ["Mg", 0.3756, 0.3697, 0.9193], ["O", 0.6259, 0.3794, 0.517], ["Mg", 0.4846, 0.3946, 0.4898], ["O", 0.8418, 0.7773, 0.5641], ["N", 0.6508, 0.8334, 0.6408], ["Mg", 0.9587, 0.0923, 0.6282], ["Mg", 0.1631, 0.0438, 0.8226], ["Mg", 0.6443, 0.0191, 0.6279], ["Mg", 0.2296, 0.4572, 0.6874], ["Mg", 0.7506, 0.7087, 0.6075], ["O", 0.9861, 0.0884, 0.8217], ["Mg", 0.6181, 0.8513, 0.7565], ["Mg", 0.5128, 0.2521, 0.6818], ["O", 0.4545, 0.362, 0.8654], ["N", 0.4199, 0.8167, 0.6577], ["N", 0.2538, 0.999, 0.876], ["B", 0.3695, 0.5472, 0.5384], ["O", 0.9763, 0.3001, 0.9432], ["N", 0.8258, 0.9875, 0.5349], ["Mg", 0.6208, 0.334, 0.7629], ["O", 0.045, 0.4573, 0.794], ["O", 0.9537, 0.2321, 0.5289], ["O", 0.2462, 0.8554, 0.4744], ["O", 0.5567, 0.5139, 0.797], ["O", 0.1852, 0.6757, 0.5848], ["Mg", 0.4256, 0.9496, 0.8549], ["O", 0.2661, 0.057, 0.6067], ["B", 0.1543, 0.9639, 0.8929], ["O", 0.4085, 0.0522, 0.4689], ["Mg", 0.5468, 0.2239, 0.8876], ["B", 0.1125, 0.6341, 0.5558], ["O", 0.1778, 0.3123, 0.7281], ["O", 0.7406, 0.3237, 0.8021], ["O", 0.7884, 0.3047, 0.5643], ["O", 0.0776, 0.7084, 0.526], ["O", 0.8116, 0.7688, 0.8923], ["B", 0.6177, 0.0662, 0.8265], ["N", 0.9117, 0.8283, 0.805], ["N", 0.9162, 0.7239, 0.6625], ["O", 0.3124, 0.4807, 0.9572], ["Mg", 0.9997, 0.0578, 0.5295], ["Mg", 0.77, 0.0055, 0.4752], ["N", 0.4535, 0.218, 0.9411], ["B", 0.546, 0.5187, 0.5852], ["O", 0.4932, 0.2355, 0.7404], ["Mg", 0.5047, 0.7105, 0.9168], ["Mg", 0.21, 0.5893, 0.9256], ["B", 0.0224, 0.194, 0.837], ["N", 0.5056, 0.1012, 0.8339], ["O", 0.6647, 0.7845, 0.8079], ["O", 0.2673, 0.7837, 0.7421], ["Mg", 0.1094, 0.3912, 0.5895], ["O", 0.8036, 0.0589, 0.6045], ["Mg", 0.371, 0.8703, 0.7749], ["B", 0.837, 0.8765, 0.5484], ["O", 0.0764, 0.5181, 0.5531], ["Mg", 0.4216, 0.0266, 0.5752], ["B", 0.5356, 0.8172, 0.6499]]}, "structure_after_r2scan": {"lattice_angstrom": [[11.361, 0.0, 0.0], [0.0, 11.361, 0.0], [0.0, 0.0, 33.692]], "sites_fractional": [["Ge", 0.9919, 0.9868, 0.429], ["Ge", 0.2681, 0.2825, 0.4232], ["Ge", 0.9885, 0.4701, 0.4209], ["Ge", 0.2982, 0.8252, 0.4272], ["Ge", 0.459, 0.9824, 0.4397], ["Ge", 0.7932, 0.2587, 0.4185], ["Ge", 0.4879, 0.4925, 0.4199], ["Ge", 0.7702, 0.7961, 0.419], ["Ge", 0.1301, 0.3783, 0.375], ["Ge", 0.3844, 0.1244, 0.3836], ["Ge", 0.1317, 0.8835, 0.3828], ["Ge", 0.3768, 0.6462, 0.3846], ["Ge", 0.6342, 0.3742, 0.3816], ["Ge", 0.8925, 0.1172, 0.3766], ["Ge", 0.6179, 0.8916, 0.3776], ["Ge", 0.8764, 0.6283, 0.3828], ["Ge", 0.0042, 0.2514, 0.3354], ["Ge", 0.2532, 0.0062, 0.3385], ["Ge", 0.0055, 0.7523, 0.3402], ["Ge", 0.2575, 0.5121, 0.3388], ["Ge", 0.5045, 0.2515, 0.3392], ["Ge", 0.7523, 0.0043, 0.3368], ["Ge", 0.5031, 0.7554, 0.3373], ["Ge", 0.7521, 0.5038, 0.3386], ["Ge", 0.125, 0.125, 0.295], ["Ge", 0.375, 0.375, 0.295], ["Ge", 0.125, 0.625, 0.295], ["Ge", 0.375, 0.875, 0.295], ["Ge", 0.625, 0.125, 0.295], ["Ge", 0.875, 0.375, 0.295], ["Ge", 0.625, 0.625, 0.295], ["Ge", 0.875, 0.875, 0.295], ["Ge", 0.0, 0.0, 0.2529], ["Ge", 0.25, 0.25, 0.2529], ["Ge", 0.0, 0.5, 0.2529], ["Ge", 0.25, 0.75, 0.2529], ["Ge", 0.5, 0.0, 0.2529], ["Ge", 0.75, 0.25, 0.2529], ["Ge", 0.5, 0.5, 0.2529], ["Ge", 0.75, 0.75, 0.2529], ["Ge", 0.125, 0.375, 0.2107], ["Ge", 0.375, 0.125, 0.2107], ["Ge", 0.125, 0.875, 0.2107], ["Ge", 0.375, 0.625, 0.2107], ["Ge", 0.625, 0.375, 0.2107], ["Ge", 0.875, 0.125, 0.2107], ["Ge", 0.625, 0.875, 0.2107], ["Ge", 0.875, 0.625, 0.2107], ["Ge", 0.0, 0.25, 0.1686], ["Ge", 0.25, 0.0, 0.1686], ["Ge", 0.0, 0.75, 0.1686], ["Ge", 0.25, 0.5, 0.1686], ["Ge", 0.5, 0.25, 0.1686], ["Ge", 0.75, 0.0, 0.1686], ["Ge", 0.5, 0.75, 0.1686], ["Ge", 0.75, 0.5, 0.1686], ["Ge", 0.125, 0.125, 0.1264], ["Ge", 0.375, 0.375, 0.1264], ["Ge", 0.125, 0.625, 0.1264], ["Ge", 0.375, 0.875, 0.1264], ["Ge", 0.625, 0.125, 0.1264], ["Ge", 0.875, 0.375, 0.1264], ["Ge", 0.625, 0.625, 0.1264], ["Ge", 0.875, 0.875, 0.1264], ["Ge", 0.9962, 0.9998, 0.0828], ["Ge", 0.248, 0.2533, 0.0847], ["Ge", 0.0007, 0.4948, 0.084], ["Ge", 0.2515, 0.7516, 0.084], ["Ge", 0.4972, 0.0009, 0.0865], ["Ge", 0.749, 0.2539, 0.08], ["Ge", 0.5053, 0.4898, 0.0833], ["Ge", 0.7599, 0.7413, 0.0857], ["Ge", 0.1228, 0.3716, 0.0398], ["Ge", 0.3729, 0.1276, 0.0448], ["Ge", 0.1159, 0.8671, 0.0409], ["Ge", 0.3854, 0.6248, 0.0451], ["Ge", 0.6185, 0.3692, 0.0323], ["Ge", 0.879, 0.1293, 0.0369], ["Ge", 0.6283, 0.8704, 0.0506], ["Ge", 0.87, 0.6057, 0.0403], ["Ge", 0.0183, 0.2386, 0.9914], ["Ge", 0.2243, 0.0218, 0.0072], ["Ge", 0.0189, 0.7098, 0.001], ["Ge", 0.2483, 0.5135, 0.0047], ["Ge", 0.5002, 0.2114, 0.9923], ["Ge", 0.727, 0.0046, 0.0061], ["Ge", 0.535, 0.7301, 0.0069], ["Ge", 0.7229, 0.5245, 0.9898], ["B", 0.0088, 0.7968, 0.6634], ["Mg", 0.1004, 0.5936, 0.6565], ["O", 0.0095, 0.0008, 0.7399], ["Mg", 0.3562, 0.4343, 0.6197], ["O", 0.7979, 0.4705, 0.8602], ["O", 0.1855, 0.1008, 0.5415], ["O", 0.1418, 0.1398, 0.9803], ["Mg", 0.9608, 0.319, 0.6572], ["Mg", 0.2821, 0.2578, 0.5445], ["Mg", 0.263, 0.7083, 0.8502], ["B", 0.9905, 0.7636, 0.823], ["Mg", 0.1846, 0.7587, 0.5215], ["O", 0.5965, 0.0826, 0.9886], ["O", 0.3623, 0.4933, 0.7363], ["O", 0.1003, 0.4157, 0.6526], ["Mg", 0.5204, 0.5605, 0.7431], ["O", 0.8065, 0.5801, 0.62], ["Mg", 0.5355, 0.6643, 0.829], ["Mg", 0.1707, 0.9121, 0.7377], ["O", 0.944, 0.2465, 0.8603], ["Mg", 0.1202, 0.1347, 0.712], ["O", 0.2412, 0.0104, 0.6969], ["O", 0.264, 0.9888, 0.783], ["Mg", 0.2063, 0.2444, 0.6398], ["O", 0.2878, 0.5763, 0.6517], ["N", 0.3673, 0.3991, 0.4384], ["Mg", 0.7765, 0.6773, 0.7769], ["Mg", 0.4217, 0.083, 0.7745], ["Mg", 0.3877, 0.4463, 0.8186], ["N", 0.0766, 0.7256, 0.847], ["O", 0.9494, 0.7404, 0.956], ["O", 0.1028, 0.4886, 0.8918], ["O", 0.0599, 0.1689, 0.6605], ["N", 0.6443, 0.362, 0.7056], ["B", 0.935, 0.9452, 0.7109], ["B", 0.8905, 0.278, 0.5651], ["O", 0.3072, 0.6988, 0.9068], ["Mg", 0.3419, 0.3161, 0.7407], ["Mg", 0.9892, 0.5037, 0.7392], ["B", 0.7379, 0.041, 0.5714], ["Mg", 0.1459, 0.317, 0.7872], ["Mg", 0.2402, 0.5982, 0.7602], ["O", 0.2353, 0.2599, 0.9008], ["Mg", 0.2901, 0.7144, 0.6868], ["Mg", 0.1624, 0.9569, 0.6474], ["Mg", 0.0791, 0.3237, 0.8995], ["O", 0.6259, 0.5741, 0.5669], ["Mg", 0.7619, 0.7811, 0.686], ["Mg", 0.8557, 0.4209, 0.8084], ["Mg", 0.3082, 0.2342, 0.8493], ["Mg", 0.9466, 0.568, 0.5028], ["O", 0.1854, 0.2874, 0.4698], ["O", 0.5445, 0.5224, 0.4681], ["O", 0.8233, 0.9143, 0.7245], ["Mg", 0.2754, 0.1315, 0.9344], ["Mg", 0.9754, 0.7697, 0.8987], ["O", 0.2336, 0.3366, 0.5916], ["N", 0.9834, 0.9209, 0.6723], ["O", 0.9559, 0.2898, 0.5986], ["O", 0.8167, 0.2367, 0.6775], ["Mg", 0.7946, 0.4924, 0.5684], ["O", 0.5513, 0.7653, 0.5118], ["Mg", 0.6513, 0.6123, 0.5019], ["O", 0.7552, 0.1826, 0.4624], ["N", 0.4091, 0.5748, 0.5697], ["B", 0.7325, 0.2992, 0.6907], ["Mg", 0.5211, 0.104, 0.5152], ["N", 0.8618, 0.9025, 0.4427], ["B", 0.8754, 0.591, 0.6534], ["Mg", 0.0174, 0.2388, 0.4756], ["B", 0.6024, 0.8274, 0.4822], ["O", 0.4921, 0.8818, 0.9017], ["Mg", 0.6298, 0.4116, 0.8484], ["O", 0.0666, 0.5283, 0.4628], ["N", 0.0452, 0.0594, 0.4727], ["O", 0.5033, 0.0853, 0.6541], ["O", 0.0618, 0.0123, 0.5889], ["O", 0.0501, 0.9231, 0.9094], ["Mg", 0.8244, 0.3533, 0.9079], ["Mg", 0.4115, 0.7351, 0.5382], ["O", 0.7784, 0.4852, 0.943], ["N", 0.6164, 0.0637, 0.5704], ["Mg", 0.0934, 0.5391, 0.838], ["O", 0.7294, 0.9288, 0.9602], ["Mg", 0.5553, 0.9507, 0.9492], ["Mg", 0.7396, 0.5908, 0.8946], ["Mg", 0.3337, 0.8524, 0.9305], ["O", 0.1417, 0.6202, 0.9827], ["Mg", 0.4122, 0.9739, 0.69], ["Mg", 0.7787, 0.1846, 0.8426], ["N", 0.9032, 0.3522, 0.4435], ["O", 0.6943, 0.2604, 0.886], ["O", 0.3151, 0.3043, 0.798], ["Mg", 0.2195, 0.0277, 0.4879], ["O", 0.2866, 0.8132, 0.5643], ["Mg", 0.7526, 0.8424, 0.8439], ["O", 0.1334, 0.777, 0.6564], ["N", 0.6443, 0.6588, 0.9741], ["O", 0.5238, 0.4095, 0.5971], ["O", 0.6838, 0.7518, 0.4624], ["O", 0.4602, 0.8063, 0.9691], ["N", 0.6596, 0.6769, 0.7252], ["O", 0.2827, 0.6116, 0.5121], ["Mg", 0.7798, 0.7728, 0.9502], ["O", 0.8343, 0.5242, 0.7622], ["O", 0.3452, 0.3195, 0.6695], ["Mg", 0.2283, 0.4695, 0.4765], ["O", 0.8852, 0.4942, 0.6796], ["O", 0.2908, 0.9817, 0.9622], ["O", 0.4005, 0.7828, 0.8256], ["Mg", 0.7438, 0.5194, 0.713], ["O", 0.5734, 0.597, 0.8802], ["O", 0.4267, 0.1862, 0.5567], ["B", 0.1709, 0.0585, 0.5795], ["O", 0.7883, 0.5108, 0.5086], ["O", 0.1297, 0.1972, 0.8303], ["Mg", 0.5892, 0.2639, 0.5677], ["O", 0.4821, 0.938, 0.7449], ["O", 0.3348, 0.4169, 0.5228], ["N", 0.7203, 0.0179, 0.8218], ["Mg", 0.7585, 0.3291, 0.5008], ["O", 0.1286, 0.5688, 0.7173], ["N", 0.586, 0.9516, 0.4733], ["Mg", 0.2818, 0.6944, 0.6063], ["O", 0.2585, 0.5633, 0.8177], ["Mg", 0.878, 0.9727, 0.7839], ["Mg", 0.3664, 0.3602, 0.92], ["O", 0.5934, 0.2848, 0.5105], ["Mg", 0.4729, 0.3768, 0.4898], ["O", 0.7868, 0.7704, 0.554], ["N", 0.6393, 0.8245, 0.6405], ["Mg", 0.9498, 0.0668, 0.6318], ["Mg", 0.153, 0.0222, 0.8234], ["Mg", 0.6443, 0.0086, 0.6306], ["Mg", 0.2324, 0.4459, 0.6919], ["Mg", 0.6996, 0.7048, 0.5993], ["O", 0.9761, 0.0642, 0.824], ["Mg", 0.615, 0.8344, 0.7534], ["Mg", 0.4946, 0.2402, 0.6819], ["O", 0.4481, 0.3476, 0.8666], ["N", 0.4077, 0.816, 0.6561], ["N", 0.2472, 0.985, 0.877], ["B", 0.3411, 0.5316, 0.5366], ["O", 0.9705, 0.2886, 0.9447], ["N", 0.8135, 0.9907, 0.5361], ["Mg", 0.6113, 0.2992, 0.7624], ["O", 0.0296, 0.438, 0.7954], ["O", 0.9388, 0.2324, 0.5301], ["O", 0.2341, 0.8481, 0.4754], ["O", 0.5415, 0.5032, 0.7993], ["O", 0.123, 0.6114, 0.5947], ["Mg", 0.4161, 0.9338, 0.8552], ["O", 0.2533, 0.0681, 0.6099], ["B", 0.1471, 0.9528, 0.8942], ["O", 0.3831, 0.0741, 0.4758], ["Mg", 0.5377, 0.2091, 0.8896], ["B", 0.0465, 0.6113, 0.5637], ["O", 0.1696, 0.2878, 0.7316], ["O", 0.726, 0.3017, 0.8033], ["O", 0.7754, 0.3189, 0.5634], ["O", 0.0336, 0.693, 0.5342], ["O", 0.8018, 0.7546, 0.8923], ["B", 0.6073, 0.0486, 0.8267], ["N", 0.8964, 0.8017, 0.8033], ["N", 0.9275, 0.7021, 0.6642], ["O", 0.3051, 0.474, 0.9576], ["Mg", 0.9909, 0.0613, 0.5332], ["Mg", 0.7586, 0.0176, 0.4758], ["N", 0.444, 0.2107, 0.9428], ["B", 0.5232, 0.5164, 0.5783], ["O", 0.4769, 0.2097, 0.7404], ["Mg", 0.4945, 0.6995, 0.9173], ["Mg", 0.1984, 0.5793, 0.9266], ["B", 0.0123, 0.1709, 0.8388], ["N", 0.4953, 0.0852, 0.8337], ["O", 0.6517, 0.7645, 0.8056], ["O", 0.2617, 0.7632, 0.7417], ["Mg", 0.0864, 0.4164, 0.5945], ["O", 0.7995, 0.0464, 0.6074], ["Mg", 0.3654, 0.8482, 0.775], ["B", 0.8051, 0.8754, 0.544], ["O", 0.9837, 0.5063, 0.5579], ["Mg", 0.4302, 0.0722, 0.5978], ["B", 0.5225, 0.8116, 0.6487]]}, "definitions": "The barrier for holes is the channel's valence edge less the insulator's, and that for electrons is the insulator's conduction edge less the channel's. By our own rule, the glass's valence edge passes over one filled level for every 20 anions, which in oxides usually puts it 0.2 to 0.7 eV under the highest, and with nitrogen can put it further. Its conduction edge passes over up to as many empty levels that are spread over fewer than ten atoms.", "notes_on_the_results": {"why_null": "Most of this design's stacks have no gap, so charge can cross their interfaces and pin the line-up. The mean barriers are left null, as are those of each stack with no gap."}, "run_times": ["r²SCAN and HSE06 on the channel's crystal in our DFT code (8 atoms): 44 s on 16 vCPUs (Intel Xeon).", "melt, quench and vibrations of the glass with PET-MAD, 6 runs (140 atoms): 2,367 to 2,577 s each on 4 vCPUs (AMD EPYC).", "r²SCAN relaxation of the glass in our DFT code, 6 runs (140 atoms): 240 to 1,076 s each on 16 vCPUs (Intel Xeon).", "levels of the glass in our DFT code, once with HSE06 and twice with dielectric-dependent PBE0, 6 runs (140 atoms): 317 to 1,332 s each on 16 vCPUs (AMD EPYC, Intel Xeon).", "melt and quench of the insulator on the channel with PET-MAD, 10 runs (272 atoms): 751 to 1,370 s each on 16 vCPUs (AMD EPYC, Intel Xeon).", "r²SCAN relaxation of the stack in our DFT code, 10 runs (272 atoms): 506 to 1,845 s each on 16 vCPUs (AMD EPYC, Intel Xeon)."]}